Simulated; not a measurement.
{"formula": "RbVP2O7", "space_group": "P2_1/c", "property": "Bader charges", "method": {"name": "r²SCAN+U (U = 1 eV on V), with Bader's analysis of the density", "program": "our DFT code", "known_error": "In our tests on over 100 crystals, our DFT code's and VASP's mean charges of an element differed by 0.01 e in the median, and by about 0.3 e at most, in perchlorates, where our DFT code's match a calculation with all the electrons."}, "notes": ["Sites are numbered by element in the order of the structure's list, and are given only where an element's atoms differ by 0.05 e or more.", "A Bader charge is not an oxidation state: in a salt it's usually smaller, and in an alloy it also counts how the atoms share the space.", "Our own script averages the atoms' charges, and gives any maximum of the density on a bond between two like atoms of a non-metal or metalloid to those atoms.", "The remaining notes are on the crystal's structure and ground state.", "In our tests on oxides, the gap in r²SCAN with a U missed measured ones by 0.5 eV on average, and was about as often too wide as too narrow.", "r²SCAN+U can choose the wrong magnetic order, or give one to a crystal that really has none."], "caution": "The crystal's structure or ground state is in some doubt; see the notes after the results.", "structure": {"cell": {"a": 7.523, "b": 10.074, "c": 8.27, "beta": 105.79}, "sites": [["Rb", "4e", 0.1839, 0.1846, 0.0494], ["V", "4e", 0.2376, 0.6002, 0.2606], ["P", "4e", 0.1355, 0.5966, 0.8322], ["P", "4e", 0.438, 0.6338, 0.6885], ["O", "4e", 0.0004, 0.5, 0.2751], ["O", "4e", 0.0906, 0.7376, 0.764], ["O", "4e", 0.1484, 0.5889, 0.0164], ["O", "4e", 0.3219, 0.6036, 0.5119], ["O", "4e", 0.3356, 0.5577, 0.811], ["O", "4e", 0.3691, 0.0743, 0.7704], ["O", "4e", 0.4503, 0.7206, 0.237]], "relaxed_in": "r²SCAN+U (U = 1 eV on V)", "starting_structure": "a measured one from the Crystallography Open Database"}, "values": {"mean_charges_e": {"Rb": 0.9, "V": 2.09, "P": 3.88, "O": -1.54}, "charges_of_unlike_sites_e": {"O1": -1.54, "O2": -1.52, "O3": -1.51, "O4": -1.53, "O5": -1.6, "O6": -1.52, "O7": -1.53}, "mean_basin_volumes_Å3": {"Rb": 25.5, "V": 8.0, "P": 2.8, "O": 15.6}}, "ground_state": {"method": "r²SCAN+U", "program": "our DFT code", "energy_above_hull_meV_per_atom": 0, "magnetic_order": "ferromagnetic", "kind_of_order_is_decided_in_this_method": false}, "notes_on_the_results": {"notes": ["The remaining notes are on the crystal's structure and ground state.", "The magnetic order is undecided, since the lowest states are too close to rank with confidence.", "The gap depends on the order: in r²SCAN+U and on the same k-points, another state, with opposed spins and no net moment, has a gap that is 0.06 eV wider."]}, "run_times": {"this_property": ["Our DFT code, r²SCAN+U single point with Bader charges (44 atoms, 64 k-points, spin-polarised): 1.9 min on 16 vCPUs (AMD EPYC)."]}}